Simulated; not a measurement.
{"material": "monolayer BiOCl on Ni(111)", "family": "contacts to monolayer semiconductors", "design": {"channel": "BiOCl", "contact": "Ni", "face": null}, "system": "monolayer BiOCl on Ni(111)", "channel": "BiOCl", "contact": "Ni", "contact_structure": "fcc", "contact_face": "(111)", "method": "One unstrained sheet on a slab of the contact, relaxed in r²SCAN+rVV10 by our DFT code, with 0.1 eV of Gaussian smearing, from a structure that the learned potential PET-MAD had chosen and relaxed. The Fermi level and the electrostatic potential are from r²SCAN+rVV10 single points in our DFT code. The work of separation is from r²SCAN+rVV10 single points on the whole and its two parts, in our DFT code. The free sheet's HSE06 band edges, from our DFT code, with spin–orbit shifts from HSE06 runs with and without the coupling in our DFT code, are placed by the electrostatic potential at the sheet's innermost atoms. The values are the cells' weighted mean. The check against measurements used spin–orbit shifts from r²SCAN+rVV10 in VASP, and wasn't repeated with the shifts that are used here.", "check_against_measurements": {"summary": "Against published spectra of 18 monolayers on clean conductors (such as those of Bruix et al.), hole barriers were 0.20 eV off (root mean square, and 0.64 at worst), and the change from one channel to another 0.13 eV off, while three monolayer transistors' electron barriers (Xing et al. and Liu et al.) were 0.16 to 0.63 eV under the calculated ones. The change from one contact to another is much less sure: in those spectra it was 0.23 eV off, no better than predicting no change (0.20), and in devices, mostly of thicker flakes that were calculated as one sheet, it was 0.34 eV off against 0.42, a gain that rests on one laboratory's series, with only 5 of 14 large calculated changes measured at half their size or more. One more measured contact gave no result, as its relaxation didn't settle. A later comparison, with one spectrum each of MoSSe, WSSe, PtTe₂, phosphorene, arsenene and PbI₂ (such as that of Sakano et al.), was worse: their hole barriers were 0.38 eV off (0.73 for phosphorene), and a change of channel 0.41 eV, against 0.73 for predicting none. Beyond those, only the dichalcogenides of Mo and W, PtSe₂, InSe and GaSe were compared. The other properties, the metallic compounds and most of the other contacts weren't.", "properties": {"electron barrier": {"bar": "missed, with an error of 0.23 eV in a change of contact in spectra, against 0.20 for predicting no change, though it met the bar in devices and, over all the spectra, for a change of channel", "least_change_taken_as_resolved": "0.45 eV"}, "hole barrier": {"bar": "missed, with an error of 0.23 eV in a change of contact in spectra, against 0.20 for predicting no change, though it met the bar in devices and, over all the spectra, for a change of channel", "least_change_taken_as_resolved": "0.45 eV"}}, "failed": {"a barrier's change between two contacts, against spectra": "an error in a change of 0.23 eV, against a bar of 0.40 and 0.20 for predicting no change, though it beat that against devices"}}, "limits": "This is an ideal, clean and static contact to an undoped sheet, unlike a metal that is evaporated straight onto one. The free sheet's edges are moved rigidly, which leaves out the contact's screening of the gap and the mixing of their states. Barriers read from transistors can be far lower. Only pure Fe, Co and Ni have spin, and no charge density wave is looked for, though a contact's free top layer can relax into one. The sheet can shift one thin slab's work function by up to about 0.3 eV.", "caution": "Some of these results are doubtful; see the notes after them.", "definitions": "The electron barrier is the sheet's conduction edge less the Fermi level, and the hole barrier the Fermi level less its valence edge. The spacing is between the two facing planes of atoms. The work of separation parts the two without letting either relax.", "free_sheet": {"structure": "matlockite type", "lattice_A": [3.851, 3.851], "ionisation_energy_eV": 8.152, "electron_affinity_eV": 4.731}, "values": {"electron_barrier_eV": -0.435, "hole_barrier_eV": 3.857, "work_function_of_slab_underside_eV": 4.967, "vacuum_level_change_on_adding_sheet_eV": -0.665, "rigid_work_of_separation_J_per_m2": 0.529, "spacing_between_outer_planes_A": 2.445}, "cells": [{"contact_thickness": "5 planes", "contact_strains": [0.0344, -0.027], "area_A2": 89.0, "weight": 0.5, "values": {"electron_barrier_eV": -0.438, "hole_barrier_eV": 3.86, "work_function_of_slab_underside_eV": 4.96, "vacuum_level_change_on_adding_sheet_eV": -0.66, "rigid_work_of_separation_J_per_m2": 0.527, "spacing_between_outer_planes_A": 2.453}, "largest_force_eV_per_A": 0.012, "structure_from_learned_potential": {"cell_A": [[3.851, 7.703, 0.0], [-7.703, 7.703, 0.0], [0.0, 0.0, 29.468]], "symbols": ["Bi", "Cl", "Bi", "O", "O", "Cl", "Bi", "Cl", "Bi", "O", "O", "Cl", "Bi", "Cl", "Bi", "O", "O", "Cl", "Bi", "Cl", "Bi", "O", "O", "Cl", "Bi", "Cl", "Bi", "O", "O", "Cl", "Bi", "Cl", "Bi", "O", "O", "Cl", "Ni", "Ni", "Ni", "Ni", "Ni", "Ni", "Ni", "Ni", "Ni", "Ni", "Ni", "Ni", "Ni", "Ni", "Ni", "Ni", "Ni", "Ni", "Ni", "Ni", "Ni", "Ni", "Ni", "Ni", "Ni", "Ni", "Ni", "Ni", "Ni", "Ni", "Ni", "Ni", "Ni", "Ni", "Ni", "Ni", "Ni", "Ni", "Ni", "Ni", "Ni", "Ni", "Ni", "Ni", "Ni", "Ni", "Ni", "Ni", "Ni", "Ni", "Ni", "Ni", "Ni", "Ni", "Ni", "Ni", "Ni", "Ni", "Ni", "Ni", "Ni", "Ni", "Ni", "Ni", "Ni", "Ni", "Ni", "Ni", "Ni", "Ni", "Ni", "Ni", "Ni", "Ni", "Ni", "Ni", "Ni", "Ni", "Ni", "Ni", "Ni", "Ni", "Ni", "Ni", "Ni"], "positions_A": [[-4.165, 12.058, 21.09], [-2.235, 13.982, 22.468], [-2.23, 13.978, 18.565], [-4.167, 13.973, 19.794], [-2.235, 12.061, 19.816], [-4.161, 12.004, 17.112], [-4.163, 15.908, 21.075], [-2.25, 17.833, 22.466], [-2.223, 17.823, 18.552], [-4.16, 17.826, 19.783], [-2.227, 15.898, 19.808], [-4.116, 15.851, 17.153], [-4.156, 19.757, 21.069], [-2.237, 21.693, 22.459], [-2.23, 21.678, 18.542], [-4.154, 21.686, 19.786], [-2.23, 19.757, 19.79], [-4.083, 19.727, 17.105], [-0.303, 8.206, 21.074], [1.623, 10.128, 22.457], [1.618, 10.132, 18.542], [-0.298, 10.138, 19.792], [1.617, 8.207, 19.772], [-0.386, 8.249, 17.137], [-0.301, 12.055, 21.085], [1.633, 13.974, 22.462], [1.618, 13.99, 18.553], [-0.296, 13.987, 19.803], [1.626, 12.052, 19.78], [-0.332, 12.104, 17.16], [-0.306, 15.906, 21.095], [1.637, 17.836, 22.467], [1.611, 17.839, 18.564], [-0.309, 17.83, 19.817], [1.617, 15.907, 19.805], [-0.288, 15.927, 17.091], [-4.3, 4.895, 14.961], [-5.226, 7.173, 14.895], [-6.119, 9.458, 14.857], [-0.003, -0.059, 14.964], [-0.926, 2.195, 14.862], [-1.818, 4.456, 14.882], [-2.69, 6.7, 14.862], [-3.624, 8.974, 14.951], [-4.531, 11.277, 14.955], [0.665, 4.002, 14.956], [-0.218, 6.271, 14.858], [-1.112, 8.532, 14.96], [-2.037, 10.781, 14.859], [-2.932, 13.074, 14.883], [2.246, 5.832, 14.864], [1.367, 8.072, 14.87], [0.487, 10.336, 14.864], [-1.812, 12.234, 12.931], [-6.57, 6.797, 12.931], [0.227, 1.359, 12.931], [2.492, 7.25, 12.931], [1.586, 9.515, 12.931], [-3.172, 4.078, 12.931], [-4.078, 6.344, 12.931], [-4.984, 8.609, 12.931], [-5.89, 10.875, 12.931], [-0.68, 3.625, 12.931], [-1.586, 5.89, 12.931], [-2.492, 8.156, 12.931], [-3.398, 10.422, 12.931], [-4.305, 12.687, 12.931], [0.906, 5.437, 12.931], [0.0, 7.703, 12.931], [-0.906, 9.968, 12.931], [-3.172, 11.781, 10.945], [-4.078, 14.046, 10.945], [2.719, 8.609, 10.945], [1.133, 6.797, 10.945], [0.227, 9.062, 10.945], [-0.68, 11.328, 10.945], [-5.437, 5.89, 10.945], [-6.344, 8.156, 10.945], [0.453, 2.719, 10.945], [-2.039, 3.172, 10.945], [-2.945, 5.437, 10.945], [-3.852, 7.703, 10.945], [-4.758, 9.968, 10.945], [2.039, 4.531, 10.945], [-0.453, 4.984, 10.945], [-1.359, 7.25, 10.945], [-2.266, 9.515, 10.945], [-4.531, 11.328, 8.964], [2.266, 5.89, 8.964], [1.359, 8.156, 8.964], [-0.227, 6.344, 8.964], [-1.133, 8.609, 8.964], [-2.039, 10.875, 8.964], [-2.945, 13.14, 8.964], [0.0, 0.0, 8.964], [-0.906, 2.266, 8.964], [0.453, 10.422, 8.964], [-4.305, 4.984, 8.964], [-5.211, 7.25, 8.964], [-6.117, 9.515, 8.964], [0.68, 4.078, 8.964], [-1.812, 4.531, 8.964], [-2.719, 6.797, 8.964], [-3.625, 9.062, 8.964], [-5.89, 10.875, 7.0], [0.906, 5.437, 7.0], [0.0, 7.703, 7.0], [-1.586, 5.89, 7.0], [-2.492, 8.156, 7.0], [-3.398, 10.422, 7.0], [-4.305, 12.687, 7.0], [2.492, 7.25, 7.0], [1.586, 9.515, 7.0], [-0.906, 9.968, 7.0], [-1.812, 12.234, 7.0], [-6.57, 6.797, 7.0], [0.227, 1.359, 7.0], [-0.68, 3.625, 7.0], [-3.172, 4.078, 7.0], [-4.078, 6.344, 7.0], [-4.984, 8.609, 7.0]]}, "structure_after_dft": {"cell_A": [[3.851, 7.703, 0.0], [-7.703, 7.703, 0.0], [0.0, 0.0, 29.468]], "symbols": ["Bi", "Cl", "Bi", "O", "O", "Cl", "Bi", "Cl", "Bi", "O", "O", "Cl", "Bi", "Cl", "Bi", "O", "O", "Cl", "Bi", "Cl", "Bi", "O", "O", "Cl", "Bi", "Cl", "Bi", "O", "O", "Cl", "Bi", "Cl", "Bi", "O", "O", "Cl", "Ni", "Ni", "Ni", "Ni", "Ni", "Ni", "Ni", "Ni", "Ni", "Ni", "Ni", "Ni", "Ni", "Ni", "Ni", "Ni", "Ni", "Ni", "Ni", "Ni", "Ni", "Ni", "Ni", "Ni", "Ni", "Ni", "Ni", "Ni", "Ni", "Ni", "Ni", "Ni", "Ni", "Ni", "Ni", "Ni", "Ni", "Ni", "Ni", "Ni", "Ni", "Ni", "Ni", "Ni", "Ni", "Ni", "Ni", "Ni", "Ni", "Ni", "Ni", "Ni", "Ni", "Ni", "Ni", "Ni", "Ni", "Ni", "Ni", "Ni", "Ni", "Ni", "Ni", "Ni", "Ni", "Ni", "Ni", "Ni", "Ni", "Ni", "Ni", "Ni", "Ni", "Ni", "Ni", "Ni", "Ni", "Ni", "Ni", "Ni", "Ni", "Ni", "Ni", "Ni", "Ni"], "positions_A": [[-4.152, 12.047, 21.252], [-2.226, 13.971, 22.628], [-2.224, 13.971, 18.729], [-4.156, 13.964, 19.967], [-2.228, 12.053, 19.98], [-4.169, 12.0, 17.314], [-4.154, 15.898, 21.24], [-2.243, 17.82, 22.626], [-2.218, 17.818, 18.724], [-4.154, 17.814, 19.961], [-2.22, 15.89, 19.981], [-4.108, 15.845, 17.321], [-4.153, 19.749, 21.234], [-2.234, 21.681, 22.621], [-2.224, 21.664, 18.714], [-4.15, 21.677, 19.961], [-2.223, 19.748, 19.971], [-4.092, 19.72, 17.322], [-0.297, 8.195, 21.235], [1.628, 10.12, 22.618], [1.627, 10.121, 18.71], [-0.295, 10.13, 19.96], [1.623, 8.196, 19.95], [-0.375, 8.228, 17.312], [-0.296, 12.045, 21.241], [1.637, 13.963, 22.621], [1.625, 13.982, 18.714], [-0.293, 13.979, 19.97], [1.63, 12.042, 19.951], [-0.325, 12.101, 17.314], [-0.298, 15.897, 21.253], [1.641, 17.829, 22.627], [1.62, 17.827, 18.724], [-0.299, 17.822, 19.988], [1.624, 15.9, 19.972], [-0.275, 15.936, 17.307], [-4.3, 4.921, 14.932], [-5.215, 7.201, 14.848], [-6.115, 9.483, 14.821], [0.0, -0.031, 14.93], [-0.922, 2.224, 14.824], [-1.809, 4.491, 14.853], [-2.7, 6.735, 14.82], [-3.63, 9.001, 14.907], [-4.525, 11.302, 14.915], [0.67, 4.034, 14.902], [-0.221, 6.296, 14.824], [-1.112, 8.561, 14.918], [-2.039, 10.816, 14.819], [-2.938, 13.1, 14.84], [2.252, 5.859, 14.825], [1.368, 8.108, 14.846], [0.479, 10.366, 14.825], [-1.812, 12.234, 12.885], [-6.57, 6.797, 12.885], [0.227, 1.359, 12.885], [2.492, 7.25, 12.885], [1.586, 9.515, 12.885], [-3.172, 4.078, 12.885], [-4.078, 6.344, 12.885], [-4.984, 8.609, 12.885], [-5.89, 10.875, 12.885], [-0.68, 3.625, 12.885], [-1.586, 5.89, 12.885], [-2.492, 8.156, 12.885], [-3.398, 10.422, 12.885], [-4.305, 12.687, 12.885], [0.906, 5.437, 12.885], [0.0, 7.703, 12.885], [-0.906, 9.968, 12.885], [-3.172, 11.781, 10.881], [-4.078, 14.046, 10.881], [2.719, 8.609, 10.881], [1.133, 6.797, 10.881], [0.227, 9.062, 10.881], [-0.68, 11.328, 10.881], [-5.437, 5.89, 10.881], [-6.344, 8.156, 10.881], [0.453, 2.719, 10.881], [-2.039, 3.172, 10.881], [-2.945, 5.437, 10.881], [-3.852, 7.703, 10.881], [-4.758, 9.968, 10.881], [2.039, 4.531, 10.881], [-0.453, 4.984, 10.881], [-1.359, 7.25, 10.881], [-2.266, 9.515, 10.881], [-4.531, 11.328, 8.876], [2.266, 5.89, 8.876], [1.359, 8.156, 8.876], [-0.227, 6.344, 8.876], [-1.133, 8.609, 8.876], [-2.039, 10.875, 8.876], [-2.945, 13.14, 8.876], [0.0, 0.0, 8.876], [-0.906, 2.266, 8.876], [0.453, 10.422, 8.876], [-4.305, 4.984, 8.876], [-5.211, 7.25, 8.876], [-6.117, 9.515, 8.876], [0.68, 4.078, 8.876], [-1.812, 4.531, 8.876], [-2.719, 6.797, 8.876], [-3.625, 9.062, 8.876], [-5.89, 10.875, 6.899], [0.906, 5.437, 6.899], [0.0, 7.703, 6.899], [-1.586, 5.89, 6.899], [-2.492, 8.156, 6.899], [-3.398, 10.422, 6.899], [-4.305, 12.687, 6.899], [2.492, 7.25, 6.899], [1.586, 9.515, 6.899], [-0.906, 9.968, 6.899], [-1.812, 12.234, 6.899], [-6.57, 6.797, 6.899], [0.227, 1.359, 6.899], [-0.68, 3.625, 6.899], [-3.172, 4.078, 6.899], [-4.078, 6.344, 6.899], [-4.984, 8.609, 6.899]]}}, {"contact_thickness": "6 planes", "contact_strains": [0.0344, -0.027], "area_A2": 89.0, "weight": 0.5, "values": {"electron_barrier_eV": -0.432, "hole_barrier_eV": 3.854, "work_function_of_slab_underside_eV": 4.974, "vacuum_level_change_on_adding_sheet_eV": -0.669, "rigid_work_of_separation_J_per_m2": 0.531, "spacing_between_outer_planes_A": 2.438}, "largest_force_eV_per_A": 0.014, "structure_from_learned_potential": {"cell_A": [[3.851, 7.703, 0.0], [-7.703, 7.703, 0.0], [0.0, 0.0, 31.462]], "symbols": ["Bi", "Cl", "Bi", "O", "O", "Cl", "Bi", "Cl", "Bi", "O", "O", "Cl", "Bi", "Cl", "Bi", "O", "O", "Cl", "Bi", "Cl", "Bi", "O", "O", "Cl", "Bi", "Cl", "Bi", "O", "O", "Cl", "Bi", "Cl", "Bi", "O", "O", "Cl", "Ni", "Ni", "Ni", "Ni", "Ni", "Ni", "Ni", "Ni", "Ni", "Ni", "Ni", "Ni", "Ni", "Ni", "Ni", "Ni", "Ni", "Ni", "Ni", "Ni", "Ni", "Ni", "Ni", "Ni", "Ni", "Ni", "Ni", "Ni", "Ni", "Ni", "Ni", "Ni", "Ni", "Ni", "Ni", "Ni", "Ni", "Ni", "Ni", "Ni", "Ni", "Ni", "Ni", "Ni", "Ni", "Ni", "Ni", "Ni", "Ni", "Ni", "Ni", "Ni", "Ni", "Ni", "Ni", "Ni", "Ni", "Ni", "Ni", "Ni", "Ni", "Ni", "Ni", "Ni", "Ni", "Ni", "Ni", "Ni", "Ni", "Ni", "Ni", "Ni", "Ni", "Ni", "Ni", "Ni", "Ni", "Ni", "Ni", "Ni", "Ni", "Ni", "Ni", "Ni", "Ni", "Ni", "Ni", "Ni", "Ni", "Ni", "Ni", "Ni", "Ni", "Ni", "Ni", "Ni", "Ni", "Ni", "Ni", "Ni", "Ni", "Ni"], "positions_A": [[-3.524, 10.95, 23.059], [-1.598, 12.876, 24.449], [-1.598, 12.874, 20.53], [-3.52, 12.882, 21.775], [-1.603, 10.952, 21.766], [-3.59, 10.986, 19.097], [-3.521, 14.8, 23.068], [-1.589, 16.717, 24.452], [-1.602, 16.733, 20.534], [-3.514, 16.733, 21.786], [-1.594, 14.797, 21.763], [-3.572, 14.85, 19.147], [-3.52, 18.65, 23.082], [-1.577, 20.576, 24.46], [-1.608, 20.586, 20.545], [-3.522, 20.578, 21.808], [-1.6, 18.65, 21.783], [-3.516, 18.691, 19.103], [0.324, 7.1, 23.084], [2.257, 9.022, 24.462], [2.25, 9.025, 20.555], [0.318, 9.016, 21.792], [2.246, 7.105, 21.8], [0.325, 7.067, 19.071], [0.32, 10.951, 23.073], [2.237, 12.872, 24.462], [2.262, 12.867, 20.55], [0.322, 12.867, 21.778], [2.256, 10.943, 21.804], [0.352, 10.893, 19.146], [0.325, 14.8, 23.062], [2.24, 16.734, 24.456], [2.256, 16.718, 20.537], [0.328, 16.724, 21.773], [2.258, 14.798, 21.789], [0.409, 14.757, 19.118], [-4.329, 4.918, 16.852], [-5.216, 7.172, 16.856], [-6.085, 9.418, 16.853], [0.008, -0.086, 16.949], [-0.921, 2.182, 16.868], [-1.808, 4.472, 16.848], [-2.734, 6.724, 16.95], [-3.624, 8.987, 16.845], [-4.512, 11.25, 16.942], [0.681, 3.984, 16.942], [-0.23, 6.286, 16.935], [-1.151, 8.552, 16.849], [-2.031, 10.79, 16.873], [-2.917, 13.06, 16.85], [2.275, 5.792, 16.844], [1.37, 8.085, 16.888], [0.452, 10.367, 16.951], [-1.812, 12.234, 14.92], [-6.57, 6.797, 14.92], [0.227, 1.359, 14.92], [2.492, 7.25, 14.92], [1.586, 9.515, 14.92], [-3.172, 4.078, 14.92], [-4.078, 6.344, 14.92], [-4.984, 8.609, 14.92], [-5.89, 10.875, 14.92], [-0.68, 3.625, 14.92], [-1.586, 5.89, 14.92], [-2.492, 8.156, 14.92], [-3.398, 10.422, 14.92], [-4.305, 12.687, 14.92], [0.906, 5.437, 14.92], [0.0, 7.703, 14.92], [-0.906, 9.968, 14.92], [-3.172, 11.781, 12.935], [-4.078, 14.046, 12.935], [2.719, 8.609, 12.935], [1.133, 6.797, 12.935], [0.227, 9.062, 12.935], [-0.68, 11.328, 12.935], [-5.437, 5.89, 12.935], [-6.344, 8.156, 12.935], [0.453, 2.719, 12.935], [-2.039, 3.172, 12.935], [-2.945, 5.437, 12.935], [-3.852, 7.703, 12.935], [-4.758, 9.968, 12.935], [2.039, 4.531, 12.935], [-0.453, 4.984, 12.935], [-1.359, 7.25, 12.935], [-2.266, 9.515, 12.935], [-4.531, 11.328, 10.943], [2.266, 5.89, 10.943], [1.359, 8.156, 10.943], [-0.227, 6.344, 10.943], [-1.133, 8.609, 10.943], [-2.039, 10.875, 10.943], [-2.945, 13.14, 10.943], [0.0, 0.0, 10.943], [-0.906, 2.266, 10.943], [0.453, 10.422, 10.943], [-4.305, 4.984, 10.943], [-5.211, 7.25, 10.943], [-6.117, 9.515, 10.943], [0.68, 4.078, 10.943], [-1.812, 4.531, 10.943], [-2.719, 6.797, 10.943], [-3.625, 9.062, 10.943], [-5.89, 10.875, 8.963], [0.906, 5.437, 8.963], [0.0, 7.703, 8.963], [-1.586, 5.89, 8.963], [-2.492, 8.156, 8.963], [-3.398, 10.422, 8.963], [-4.305, 12.687, 8.963], [2.492, 7.25, 8.963], [1.586, 9.515, 8.963], [-0.906, 9.968, 8.963], [-1.812, 12.234, 8.963], [-6.57, 6.797, 8.963], [0.227, 1.359, 8.963], [-0.68, 3.625, 8.963], [-3.172, 4.078, 8.963], [-4.078, 6.344, 8.963], [-4.984, 8.609, 8.963], [0.453, 2.719, 7.0], [-0.453, 4.984, 7.0], [-1.359, 7.25, 7.0], [-2.945, 5.437, 7.0], [-3.852, 7.703, 7.0], [-4.758, 9.968, 7.0], [2.039, 4.531, 7.0], [1.133, 6.797, 7.0], [0.227, 9.062, 7.0], [-2.266, 9.515, 7.0], [-3.172, 11.781, 7.0], [-4.078, 14.046, 7.0], [2.719, 8.609, 7.0], [-2.039, 3.172, 7.0], [-0.68, 11.328, 7.0], [-5.437, 5.89, 7.0], [-6.344, 8.156, 7.0]]}, "structure_after_dft": {"cell_A": [[3.851, 7.703, 0.0], [-7.703, 7.703, 0.0], [0.0, 0.0, 31.462]], "symbols": ["Bi", "Cl", "Bi", "O", "O", "Cl", "Bi", "Cl", "Bi", "O", "O", "Cl", "Bi", "Cl", "Bi", "O", "O", "Cl", "Bi", "Cl", "Bi", "O", "O", "Cl", "Bi", "Cl", "Bi", "O", "O", "Cl", "Bi", "Cl", "Bi", "O", "O", "Cl", "Ni", "Ni", "Ni", "Ni", "Ni", "Ni", "Ni", "Ni", "Ni", "Ni", "Ni", "Ni", "Ni", "Ni", "Ni", "Ni", "Ni", "Ni", "Ni", "Ni", "Ni", "Ni", "Ni", "Ni", "Ni", "Ni", "Ni", "Ni", "Ni", "Ni", "Ni", "Ni", "Ni", "Ni", "Ni", "Ni", "Ni", "Ni", "Ni", "Ni", "Ni", "Ni", "Ni", "Ni", "Ni", "Ni", "Ni", "Ni", "Ni", "Ni", "Ni", "Ni", "Ni", "Ni", "Ni", "Ni", "Ni", "Ni", "Ni", "Ni", "Ni", "Ni", "Ni", "Ni", "Ni", "Ni", "Ni", "Ni", "Ni", "Ni", "Ni", "Ni", "Ni", "Ni", "Ni", "Ni", "Ni", "Ni", "Ni", "Ni", "Ni", "Ni", "Ni", "Ni", "Ni", "Ni", "Ni", "Ni", "Ni", "Ni", "Ni", "Ni", "Ni", "Ni", "Ni", "Ni", "Ni", "Ni", "Ni", "Ni", "Ni", "Ni"], "positions_A": [[-3.533, 10.939, 23.213], [-1.61, 12.864, 24.598], [-1.609, 12.862, 20.687], [-3.531, 12.874, 21.94], [-1.613, 10.942, 21.931], [-3.599, 10.963, 19.301], [-3.531, 14.789, 23.216], [-1.598, 16.718, 24.599], [-1.609, 16.726, 20.691], [-3.529, 16.724, 21.944], [-1.605, 14.786, 21.928], [-3.58, 14.845, 19.297], [-3.532, 18.64, 23.23], [-1.596, 20.57, 24.603], [-1.615, 20.572, 20.702], [-3.533, 20.568, 21.966], [-1.61, 18.642, 21.948], [-3.512, 18.692, 19.288], [0.316, 7.088, 23.232], [2.244, 9.014, 24.608], [2.242, 9.013, 20.707], [0.312, 9.005, 21.949], [2.239, 7.096, 21.959], [0.296, 7.051, 19.292], [0.314, 10.939, 23.22], [2.233, 12.858, 24.605], [2.25, 12.86, 20.705], [0.313, 12.854, 21.94], [2.246, 10.932, 21.96], [0.341, 10.884, 19.304], [0.314, 14.789, 23.214], [2.233, 16.718, 24.6], [2.245, 16.704, 20.695], [0.316, 16.713, 21.941], [2.245, 14.787, 21.953], [0.394, 14.75, 19.298], [-4.326, 4.94, 16.824], [-5.21, 7.204, 16.838], [-6.094, 9.448, 16.82], [0.006, -0.065, 16.927], [-0.914, 2.209, 16.837], [-1.807, 4.494, 16.818], [-2.73, 6.75, 16.914], [-3.627, 9.01, 16.823], [-4.513, 11.278, 16.9], [0.676, 4.008, 16.915], [-0.221, 6.309, 16.904], [-1.146, 8.574, 16.819], [-2.031, 10.821, 16.845], [-2.922, 13.081, 16.825], [2.27, 5.825, 16.815], [1.365, 8.109, 16.848], [0.455, 10.388, 16.928], [-1.812, 12.234, 14.884], [-6.57, 6.797, 14.884], [0.227, 1.359, 14.884], [2.492, 7.25, 14.884], [1.586, 9.515, 14.884], [-3.172, 4.078, 14.884], [-4.078, 6.344, 14.884], [-4.984, 8.609, 14.884], [-5.89, 10.875, 14.884], [-0.68, 3.625, 14.884], [-1.586, 5.89, 14.884], [-2.492, 8.156, 14.884], [-3.398, 10.422, 14.884], [-4.305, 12.687, 14.884], [0.906, 5.437, 14.884], [0.0, 7.703, 14.884], [-0.906, 9.968, 14.884], [-3.172, 11.781, 12.889], [-4.078, 14.046, 12.889], [2.719, 8.609, 12.889], [1.133, 6.797, 12.889], [0.227, 9.062, 12.889], [-0.68, 11.328, 12.889], [-5.437, 5.89, 12.889], [-6.344, 8.156, 12.889], [0.453, 2.719, 12.889], [-2.039, 3.172, 12.889], [-2.945, 5.437, 12.889], [-3.852, 7.703, 12.889], [-4.758, 9.968, 12.889], [2.039, 4.531, 12.889], [-0.453, 4.984, 12.889], [-1.359, 7.25, 12.889], [-2.266, 9.515, 12.889], [-4.531, 11.328, 10.886], [2.266, 5.89, 10.886], [1.359, 8.156, 10.886], [-0.227, 6.344, 10.886], [-1.133, 8.609, 10.886], [-2.039, 10.875, 10.886], [-2.945, 13.14, 10.886], [0.0, 0.0, 10.886], [-0.906, 2.266, 10.886], [0.453, 10.422, 10.886], [-4.305, 4.984, 10.886], [-5.211, 7.25, 10.886], [-6.117, 9.515, 10.886], [0.68, 4.078, 10.886], [-1.812, 4.531, 10.886], [-2.719, 6.797, 10.886], [-3.625, 9.062, 10.886], [-5.89, 10.875, 8.892], [0.906, 5.437, 8.892], [0.0, 7.703, 8.892], [-1.586, 5.89, 8.892], [-2.492, 8.156, 8.892], [-3.398, 10.422, 8.892], [-4.305, 12.687, 8.892], [2.492, 7.25, 8.892], [1.586, 9.515, 8.892], [-0.906, 9.968, 8.892], [-1.812, 12.234, 8.892], [-6.57, 6.797, 8.892], [0.227, 1.359, 8.892], [-0.68, 3.625, 8.892], [-3.172, 4.078, 8.892], [-4.078, 6.344, 8.892], [-4.984, 8.609, 8.892], [0.453, 2.719, 6.917], [-0.453, 4.984, 6.917], [-1.359, 7.25, 6.917], [-2.945, 5.437, 6.917], [-3.852, 7.703, 6.917], [-4.758, 9.968, 6.917], [2.039, 4.531, 6.917], [1.133, 6.797, 6.917], [0.227, 9.062, 6.917], [-2.266, 9.515, 6.917], [-3.172, 11.781, 6.917], [-4.078, 14.046, 6.917], [2.719, 8.609, 6.917], [-2.039, 3.172, 6.917], [-0.68, 11.328, 6.917], [-5.437, 5.89, 6.917], [-6.344, 8.156, 6.917]]}}], "notes_on_the_results": {"notes": ["in the slab's own method the sheet's conduction edge lies at −0.22 eV from the Fermi level, so with 0.1 eV of smearing electrons enter that band and hold the Fermi level there; the electron barrier uses HSE06's edge with its spin–orbit shift, which lies at −0.21 eV from that one", "a negative electron barrier means that there is none, and its size is overstated, by up to 0.21 eV, since in the slab's own method, which has no spin–orbit coupling, that band begins to fill so much later"]}, "run_times": ["starting structure from the learned potential PET-MAD, 2 runs (121 to 138 atoms): 84 to 91 s each on 16 vCPUs (AMD EPYC).", "r²SCAN+rVV10 relaxation in our DFT code, 2 runs (121 to 138 atoms): 5,717 to 5,757 s each on 60 vCPUs (AMD EPYC, Intel Xeon).", "r²SCAN+rVV10 single point in our DFT code, 2 runs (121 to 138 atoms): 9,668 to 16,326 s each on 60 vCPUs (AMD EPYC, Intel Xeon).", "r²SCAN+rVV10 single points on the whole and its two parts in our DFT code, 2 runs (121 to 138 atoms): 1,574 to 3,226 s each on 60 vCPUs (AMD EPYC, Intel Xeon).", "HSE06 run on the free sheet of BiOCl for its spin–orbit shifts, without the coupling, started from r²SCAN, in our DFT code (6 atoms): 737 s on 16 vCPUs (Intel Xeon).", "HSE06 run on the free sheet of BiOCl for its spin–orbit shifts, with the coupling, started from r²SCAN, in our DFT code (6 atoms): 1,462 s on 16 vCPUs (Intel Xeon)."]}